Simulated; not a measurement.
{"formula": "Cu2Hg0.75Mn0.25GeS4", "space_group": "Pmn2_1", "property": "random alloy", "of": {"alloy": "Cu2Hg1-xMnxGeS4", "x": 0.25}, "method": {"name": "r²SCAN on a special quasirandom cell of 128 atoms, at 0 K and without the entropy of mixing; the gap is HSE06's without spin–orbit coupling, from that cell's highest filled level to its lowest empty one", "program": "The DFT code, and icet 4.0 for the arrangement", "known_error": "We have no test on such alloys, and in our tests on seven alloys with a gap and no moments, whose interaction parameters were between 0 and 0.25 eV, those lay 0.03 eV from measured or fitted values on average, usually above."}, "notes": ["In our tests two codes' mixing energies differed by up to 1.3 meV per atom, which here would be 0.06 eV in the interaction parameter.", "Without a U, r²SCAN's gap in a compound with moments on an open d shell can be several times too narrow, or missing.", "r²SCAN can choose the wrong magnetic order for an end member, or give one to a crystal that really has none.", "Spin–orbit coupling is left out, which may narrow the gap.", "The cell holds only 4 Mn atoms, so it is a rough stand-in for a random alloy.", "The distances are means over each shared site's 4 nearest atoms."], "values": {"band_gap_eV": null, "mixing_energy_meV_per_atom": 1.3, "interaction_parameter_eV_per_shared_site": 0.055, "formation_energy_eV_per_atom": -0.429, "net_spin_moment_μB_per_atom": 0.0, "mean_sizes_of_spin_moments_in_atomic_spheres_μB": {"Mn": 4.19}, "density_g_per_cm3": 5.19, "volume_Å3_per_atom": 19.67, "volume_above_vegards_law_percent": 0.0, "mean_nearest_neighbour_distances_Å": {"Hg–S": 2.57, "Mn–S": 2.44}}, "structure": {"cell": {"a": 7.668, "b": 6.525, "c": 6.292}, "sites": [["Cu", "4b", 0.2495, 0.1707, 0], [{"Hg": 0.75, "Mn": 0.25}, "2a", 0, 0.344, 0.4979], ["Ge", "2a", 0, 0.6764, 0.0043], ["S", "2a", 0, 0.3433, 0.0979], ["S", "2a", 0, 0.7035, 0.6474], ["S", "4b", 0.2319, 0.8435, 0.137]], "relaxed_in": "r²SCAN", "starting_structure": "one between the relaxed Cu2HgGeS4 and Cu2MnGeS4, both begun in the structure of Cu2HgGeS4, which is a calculated one from the Materials Project"}, "ground_state": {"method": "r²SCAN", "program": "dft", "energy_above_hull_meV_per_atom": 3}, "notes_on_the_results": {"notes": ["Its gap in HSE06 has no value. The magnetic cell is over our size limit for HSE06, of about 1370 valence electrons.", "The cell's spins were started in the antiferromagnetic order that was found for Cu2MnGeS4. No other start was tried, so a lower state may exist, and a real alloy's spins may be disordered. The mixing energy is taken from each end member's own lowest state, which for Cu2HgGeS4 has no moments.", "The structure is the supercell's average, in Cu2HgGeS4's symmetry, and the atoms lie up to 0.13 Å from its sites. A learned potential took the relaxation's first steps, and DFT finished it.", "The formation energy is relative to fcc Cu, solid Hg, antiferromagnetic δ-Mn (lower in r²SCAN than its usual form), diamond Ge and orthorhombic S₈.", "The MnS on the hull lies 45 meV per atom below its usual form, which is in space group Fm-3m (COD 9008675)."]}, "run_times": {"this_property": ["r²SCAN single point, 6 runs (16 atoms): from 15 s (36 k-points) to 59 s (36 k-points, spin-polarised) on 4 vCPUs, summing to 3.6 min.", "r²SCAN relaxation (16 atoms, 72 k-points, 5 steps): 27 s on 4 vCPUs (AMD EPYC 9R45).", "r²SCAN single point with band energies (16 atoms, 72 k-points, bands at 95 k-points): 21 s on 16 vCPUs (AMD EPYC).", "r²SCAN single point with band energies (16 atoms, 72 k-points, bands at 4 k-points): 24 s on 4 vCPUs (AMD EPYC).", "r²SCAN+SOC single point with band energies, 2 runs (16 atoms, 36 k-points): 22 s (with a search for the band edges over many further k-points) and 47 s (bands at 11 k-points) on 16 vCPUs.", "The learned potential PET-OMat, first guess at the structure, which DFT may not use (16 atoms): 7 s on 4 vCPUs (Intel Xeon).", "r²SCAN single point, 7 runs (16 atoms, spin-polarised): from 22 s (36 k-points, light settings) to 57 s (36 k-points) on 4 vCPUs (Intel Xeon), summing to 4.1 min.", "r²SCAN single point, 12 runs (spin-polarised): from 11 s (32 atoms, 24 k-points, light settings) to 3.4 min (128 atoms, 18 k-points) on 16 vCPUs, summing to 10 min.", "r²SCAN relaxation, 3 runs (spin-polarised): from 10 s (16 atoms, 36 k-points, 5 steps) to 11 min (128 atoms, 12 k-points, 4 steps) on 16 vCPUs, summing to 12 min.", "r²SCAN single point with band energies, 4 runs (spin-polarised): from 1.8 min (32 atoms, 80 k-points, bands at 11 k-points) to 13 min (128 atoms, 18 k-points, bands at 52 k-points) on 16 vCPUs, summing to 23 min.", "The learned potential PET-OMat, relaxations of the shaken end members, with the choice of their supercell (128 atoms): 58 s on 4 vCPUs (AMD EPYC).", "icet and the learned potential PET-OMat, search for a special quasirandom structure, and its relaxation to start DFT from (128 atoms): 38 s on 4 vCPUs (Intel Xeon).", "Together these used 13 vCPU-hours.", "Of these, the runs added for a random alloy's supercell (methods run: r²SCAN, a learned potential) used 13 vCPU-hours.", "A calculation may also rest on runs that weren't added for it.", "Its runs, timed or not, include those on its pure end members."]}}